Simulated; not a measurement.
{"material": "amorphous Hf₆₃Y₃₇ oxide", "family": "amorphous high-κ oxides", "design": {"base": "Y", "second": "Hf", "second_percent": 63, "third": null, "third_percent": 0, "fourth": null, "fourth_percent": 0, "nitrogen": 0}, "nominal_atomic_percent": {"Hf": 22.38, "O": 64.48, "Y": 13.14}, "method": "One cell of this glass, which learned potentials quenched from the melt and DFT then relaxed. One cell's values scatter about the glass's. Springs kept the hot anions from pairing. So fast a quench leaves more disorder than a real glass has, and the composition may really crystallise or unmix. VASP then calculated the cells in r²SCAN+rVV10 at one k-point, without spin. A cell counts as relaxed if no force is over 0.15 eV/Å. A learned potential proposes how the ions follow a strain or a field, and directions in which it slides are pinned. That can leave one cell's modulus a fifth too high. The moduli are Voigt's averages, an upper bound. Neighbours are counted within 1.32 times the cation's usual distance to its three nearest anions, and their means are over the cations. The mean bond length averages each kind of bond's median. The formation energy is from the elements' crystals and molecules, whose runs had their own cutoff and k-meshes, with no correction. The electrons' responses are plain r²SCAN's. The spectrum is of independent electrons on a finer mesh, with the empty bands raised by HSE06's shift. Tauc's line is fitted where α is 30,000 to 200,000 per cm, and no gap is given where it ends well below the cells' lowest transitions. The index is at 633 nm, from ε∞ in a finite field, with that spectrum's dispersion.", "check_against_measurements": {"summary": "Against measurements on dense films and bulk glasses of oxides and oxynitrides, this method's mean error, and its root-mean-square error in a change, were: density 1% low and 5% (45 cases); Young's modulus 18% low and 21% (29 cases); index 1% high and 3% (34 cases); dielectric constant κ 3% low and 37% (76 cases); Tauc gap 13% low and 23% (31 cases, and 1 with no value). Over amorphous materials of all sorts, they were 1% high and 2% for 50 bond lengths, and 1% high and 13% for 53 coordination numbers. No formation energy or thermal conductivity was compared.", "properties": {"density": {"bar": "met", "least_change_taken_as_resolved": "12%"}, "Young's modulus": {"bar": "missed, with an error in a change of 21% (23% among films), against a bar of 11% and 64% for predicting no change", "least_change_taken_as_resolved": "26%"}, "refractive index": {"bar": "missed, with an error in a change of 4.1% among films, against a bar of 3.5% and 19% for predicting no change", "least_change_taken_as_resolved": "7%"}, "dielectric constant κ": {"bar": "missed, with an error in a change of 37% (45% among films), against a bar of 15% and 90% for predicting no change", "least_change_taken_as_resolved": "57%"}, "Tauc gap": {"bar": "missed, with an error in a change of 23%, against a bar of 9% and 39% for predicting no change", "least_change_taken_as_resolved": "26%"}, "mean bond length": {"bar": "missed, with an error in a change of 2.7% among films, against a bar of 2% and 22% for predicting no change", "least_change_taken_as_resolved": "4%"}, "mean coordination number": {"bar": "missed, with an error in a change of 13% (15% among films), against a bar of 10% and 69% for predicting no change", "least_change_taken_as_resolved": "17%"}}}, "atoms_in_the_cell": {"Hf": 23, "O": 67, "Y": 14}, "density_g_per_cm3": 8.03, "youngs_modulus_gpa": 159.271, "mean_coordination": 6.514, "mean_bond_length_angstrom": 2.187, "formation_energy_ev_per_atom": -3.808, "static_dielectric_constant": 19.513, "refractive_index": 2.064, "tauc_gap_ev": 5.484, "bulk_modulus_gpa": 144.112, "shear_modulus_gpa": 60.522, "electronic_dielectric_constant": 4.137, "hse06_gap_between_levels_at_gamma_ev": 5.328, "failures": [], "structure_from_the_learned_potential": {"cubic_cell_side_angstrom": 10.995, "positions_angstrom": {"Hf": [[7.049, 5.924, 8.91], [2.522, 10.014, 9.466], [9.071, 3.923, 7.363], [1.89, 10.91, 1.666], [1.58, 2.203, 6.877], [1.761, 3.388, 10.099], [2.644, 5.276, 1.517], [8.843, 8.648, 9.127], [6.756, 3.933, 5.347], [4.239, 8.465, 1.803], [4.782, 1.602, 7.6], [4.25, 1.903, 2.186], [0.115, 7.824, 0.524], [3.889, 4.833, 7.587], [7.945, 0.697, 7.675], [7.79, 2.456, 1.611], [10.954, 9.93, 6.479], [10.388, 1.07, 9.81], [0.542, 3.063, 2.072], [0.434, 4.896, 5.17], [5.522, 7.44, 4.551], [0.404, 6.511, 8.463], [5.92, 5.19, 2.132]], "O": [[10.232, 8.165, 7.58], [1.761, 4.481, 3.268], [5.821, 9.267, 0.7], [3.2, 9.022, 0.118], [2.418, 2.834, 1.032], [6.032, 0.201, 6.594], [3.2, 1.115, 6.358], [4.028, 0.308, 9.031], [8.491, 4.989, 5.198], [0.777, 4.786, 0.86], [7.078, 8.399, 5.414], [6.401, 1.63, 8.781], [7.242, 10.032, 8.856], [1.721, 9.399, 5.325], [5.474, 9.052, 3.307], [7.06, 6.688, 2.877], [0.373, 9.34, 1.893], [4.668, 6.496, 0.952], [2.627, 1.173, 3.177], [0.391, 4.628, 9.177], [7.124, 3.603, 3.246], [7.641, 7.473, 7.744], [8.808, 10.929, 5.954], [9.676, 6.655, 1.407], [7.281, 4.547, 0.849], [7.441, 7.385, 10.208], [5.253, 0.923, 3.65], [10.258, 8.86, 4.963], [4.022, 8.609, 8.493], [8.534, 4.628, 9.18], [9.714, 10.569, 8.473], [2.951, 4.989, 10.528], [5.082, 5.672, 8.95], [0.49, 0.804, 5.877], [9.24, 2.131, 8.451], [3.729, 0.462, 0.866], [10.544, 3.544, 3.854], [0.238, 1.055, 2.339], [0.042, 2.599, 10.94], [2.423, 6.198, 8.065], [10.358, 5.646, 6.88], [9.422, 9.164, 0.048], [7.126, 4.786, 7.184], [3.265, 3.053, 8.456], [8.01, 2.459, 6.176], [1.799, 6.488, 5.221], [1.521, 9.645, 7.824], [1.777, 7.095, 1.599], [2.236, 4.037, 6.127], [10.019, 6.908, 9.857], [3.911, 6.872, 3.3], [8.381, 1.171, 3.109], [8.235, 9.473, 2.783], [10.443, 6.358, 4.149], [4.262, 4.037, 2.456], [4.476, 8.9, 5.679], [10.762, 3.21, 6.36], [1.026, 10.88, 10.661], [9.516, 3.547, 1.655], [8.779, 1.11, 0.231], [4.411, 6.313, 6.218], [4.982, 3.408, 6.394], [2.797, 9.513, 2.832], [5.978, 1.86, 0.984], [5.685, 5.315, 4.34], [1.049, 1.801, 8.738], [1.358, 7.827, 9.841]], "Y": [[9.75, 1.719, 4.871], [0.989, 8.047, 3.753], [2.791, 7.985, 6.646], [8.974, 5.214, 3.04], [9.776, 4.844, 10.887], [9.585, 10.69, 1.772], [5.689, 0.165, 10.572], [3.537, 10.728, 4.635], [3.501, 5.0, 4.531], [7.04, 10.516, 4.218], [7.625, 8.095, 1.276], [5.917, 9.034, 7.369], [3.569, 7.043, 9.982], [9.02, 7.276, 5.804]]}}, "structure_relaxed_by_dft": {"cubic_cell_side_angstrom": 10.992, "positions_angstrom": {"Hf": [[7.049, 5.915, 8.902], [2.504, 10.004, 9.463], [9.062, 3.93, 7.337], [1.89, 10.893, 1.657], [1.572, 2.207, 6.884], [1.768, 3.391, 10.098], [2.656, 5.27, 1.521], [8.844, 8.642, 9.128], [6.751, 3.917, 5.338], [4.223, 8.452, 1.813], [4.777, 1.607, 7.596], [4.241, 1.905, 2.175], [0.123, 7.825, 0.52], [3.887, 4.846, 7.585], [7.938, 0.702, 7.679], [7.794, 2.444, 1.591], [10.931, 9.932, 6.473], [10.386, 1.081, 9.8], [0.548, 3.062, 2.072], [0.438, 4.892, 5.173], [5.51, 7.43, 4.553], [0.406, 6.508, 8.453], [5.938, 5.163, 2.125]], "O": [[10.237, 8.167, 7.575], [1.764, 4.484, 3.273], [5.804, 9.255, 0.684], [3.181, 9.034, 0.14], [2.431, 2.845, 1.036], [6.046, 0.21, 6.596], [3.195, 1.125, 6.361], [4.018, 0.31, 9.013], [8.511, 4.946, 5.218], [0.787, 4.781, 0.855], [7.066, 8.381, 5.425], [6.399, 1.645, 8.779], [7.238, 10.026, 8.862], [1.706, 9.405, 5.316], [5.506, 9.012, 3.28], [7.085, 6.649, 2.869], [0.378, 9.332, 1.897], [4.661, 6.485, 0.982], [2.614, 1.182, 3.163], [0.41, 4.628, 9.172], [7.124, 3.613, 3.233], [7.654, 7.477, 7.754], [8.827, 10.916, 5.967], [9.693, 6.652, 1.411], [7.279, 4.513, 0.819], [7.457, 7.364, 10.216], [5.236, 0.918, 3.655], [10.246, 8.849, 4.957], [4.007, 8.616, 8.495], [8.558, 4.649, 9.15], [9.705, 10.562, 8.483], [2.961, 4.988, 10.525], [5.075, 5.688, 8.947], [0.489, 0.811, 5.876], [9.244, 2.135, 8.438], [3.711, 0.47, 0.85], [10.557, 3.534, 3.855], [0.238, 1.055, 2.329], [0.048, 2.602, 10.943], [2.425, 6.207, 8.065], [10.354, 5.645, 6.883], [9.424, 9.157, 0.054], [7.104, 4.8, 7.17], [3.259, 3.064, 8.451], [7.998, 2.444, 6.168], [1.792, 6.487, 5.241], [1.51, 9.67, 7.814], [1.789, 7.095, 1.583], [2.236, 4.037, 6.136], [10.037, 6.906, 9.86], [3.879, 6.877, 3.327], [8.367, 1.173, 3.104], [8.23, 9.475, 2.784], [10.441, 6.35, 4.16], [4.269, 4.031, 2.463], [4.474, 8.922, 5.662], [10.759, 3.21, 6.363], [1.007, 10.872, 10.662], [9.517, 3.54, 1.66], [8.771, 1.115, 0.226], [4.409, 6.328, 6.216], [4.98, 3.415, 6.387], [2.804, 9.516, 2.841], [5.966, 1.849, 0.993], [5.686, 5.315, 4.34], [1.06, 1.789, 8.746], [1.364, 7.855, 9.819]], "Y": [[9.748, 1.714, 4.855], [0.986, 8.033, 3.751], [2.786, 7.999, 6.637], [8.981, 5.214, 3.042], [9.78, 4.837, 10.881], [9.586, 10.681, 1.767], [5.674, 0.16, 10.561], [3.498, 10.743, 4.641], [3.499, 4.991, 4.539], [7.024, 10.509, 4.224], [7.61, 8.094, 1.284], [5.906, 9.035, 7.37], [3.563, 7.045, 9.988], [9.012, 7.268, 5.806]]}}, "run_times": ["melt and quench on the learned potential PET-MAD-S 1.6 (with VASP's single points, to correct its pressure), 6 runs (96 to 104 atoms): 3,754 to 8,834 s each on 4 vCPUs (AMD EPYC, Intel Xeon).", "r²SCAN+rVV10 relaxation in VASP, 6 runs (96 to 104 atoms): 282 to 2,022 s each on 16 vCPUs (AMD EPYC, Intel Xeon).", "r²SCAN response to a field in VASP, 4 runs (96 to 104 atoms): 823 to 2,108 s each on 16 vCPUs (AMD EPYC, Intel Xeon).", "r²SCAN+rVV10 force constants in VASP, 4 runs (96 to 104 atoms): 548 to 1,080 s each on 16 vCPUs (AMD EPYC, Intel Xeon).", "r²SCAN+rVV10 elastic constants in VASP, 6 runs (96 to 104 atoms): 655 to 1,992 s each on 16 vCPUs (AMD EPYC, Intel Xeon).", "HSE06 levels in VASP, 4 runs (96 to 104 atoms): 265 to 337 s each on 16 vCPUs (AMD EPYC, Intel Xeon).", "r²SCAN optical spectrum in VASP, 4 runs (96 to 104 atoms): 811 to 2,467 s each on 16 vCPUs (AMD EPYC)."]}